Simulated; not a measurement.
{"formula": "Ba2RuO5", "space_group": "I4mm", "property": "effective masses", "method": {"name": "r²SCAN without spin–orbit coupling or phonons, as the bare bands' conductivity masses, averaged over each edge's carriers at 300 K", "program": "The DFT code and BoltzTraP2 26.3.1"}, "notes": ["A carrier's mass is the harmonic mean over directions.", "The distance to the next band is the least at one k-point, among the states within 0.1 eV of the edge.", "Coordinates of k are in the reciprocal axes of the conventional cell."], "caution": "Some of these results are doubtful; see the notes after them.", "values": {"electron_mass_mₑ": 5.1, "electron_masses_by_direction_mₑ": {"in the ab plane": 4.2, "along c": 9.2}, "electron_density_of_states_mass_mₑ": 18, "effective_density_of_conduction_states_at_300_K_per_cm3": 1.9e+21, "conduction_bottom_at": "zone-boundary point k = (0.5, 0, 0.5)", "distance_to_the_next_conduction_band_eV": 0.0, "hole_mass_mₑ": 3.5, "hole_masses_by_direction_mₑ": {"in the ab plane": 3.8, "along c": 3.0}, "hole_density_of_states_mass_mₑ": 3.2, "effective_density_of_valence_states_at_300_K_per_cm3": 1.4e+20, "valence_top_at": "Γ", "distance_to_the_next_valence_band_eV": 1.48}, "structure": {"cell": {"a": 6.156, "c": 7.36}, "sites": [["Ba", "4b", 0, 0.5, 0], ["Ru", "2a", 0, 0, 0.2005], ["O", "2a", 0, 0, 0.9704], ["O", "8c", 0.2062, 0.2062, 0.2802]], "relaxed_in": "r²SCAN", "starting_structure": "a calculated one from the Alexandria database"}, "ground_state": {"method": "r²SCAN", "program": "dft", "energy_above_hull_meV_per_atom": 106, "magnetic_order": "none"}, "notes_on_the_results": {"notes": ["The gap of these bands, 0.61 eV, is well under HSE06's with spin–orbit coupling, 1.99, but HSE06 can overstate the gaps of such compounds, so either may be the nearer.", "The remaining notes are on the crystal's structure and ground state.", "Another structure of this formula, one from OQMD in space group P4/mmm, lies 34 meV per atom below the crystal.", "At its size, the gap in r²SCAN is typically 20 to 40% too narrow, by our tests, and can be under half the real one."], "on_the_method": {"known_error": "We have no test on bands as narrow as its electrons' and holes', whose masses depend strongly on the functional, and whose real carriers often hop as small polarons."}}, "run_times": {"this_property": ["r²SCAN single point with band energies, 2 runs (8 atoms, 192 k-points): 12 s (bands at 46 k-points) and 20 s (bands at 112 k-points) on 4 vCPUs (AMD EPYC).", "r²SCAN single point with band energies, 3 runs (8 atoms, 192 k-points): from 15 s to 16 s (both of those: bands at 320 k-points) on 16 vCPUs (AMD EPYC), summing to 47 s.", "BoltzTraP2, band interpolation and Boltzmann transport (8 atoms, 3 bands, 380 irreducible k-points): 7 s on 4 vCPUs (AMD EPYC).", "Together these used 15 vCPU-minutes."]}}